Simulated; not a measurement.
{"series": "About 7.5 foreign atoms per nm² between two crystals of NiAl(110)", "what_changes": "their element", "about": "These values are gathered from the members' own records, and the series may have further members that aren't given here. A pair of members is compared in the methods that have both. The methods disagree on it if two put it in opposite orders, each by more than any stated margin, and it's otherwise too close to tell if one is within that margin. Signs are counted likewise. A percentage is null where the mean size is within the margin. Agreement between methods doesn't show that they're right.", "quantities": [{"quantity": "the specific resistance at 300 K, in fΩ m²", "methods_and_checks": ["Landauer transmission at zero bias between perfect leads, by plane-wave DFT, with every method on one structure. The value is 1/G − (1/G₁ + 1/G₂)/2, where G₁ and G₂ are the ballistic conductances of the two leads alone. A join with foreign atoms is in the lowest form that was found with the conductors' faces free to rearrange, and not as a process would leave it. Leads of one conductor are aligned or twinned, so their clean join has no ordinary grain boundary and little or no resistance, whereas two conductors' has its own. Its values can differ twofold between nearly tied forms, or between repeats. This method missed its lab check. On sharp joins of 27 pairs of elemental metals, the main method differed from the resistances measured in cold, mostly sputtered multilayers by a factor of 1.8 on average, with 16 too high, and several off by over threefold. A magnet counted by a quarter of the sum of its two spins' resistances. Without the 4 pairs that mix most in those samples the mean factor was 1.6. Where two pairs' measurements differ by over 75%, it ordered them rightly 83% of the time. Through a layer of h-BN it was many orders of magnitude under the one measurement, whose transferred sheet may not have been in clean contact. We found no usable measurement for a conducting liner, a residue or a compound's join."], "members": [{"member": "B", "note": "It has 6.9 per nm². From the bottom up, the repeat's layers of atoms around the B are 5 Al + 5 Ni / 5 Al + 5 Ni / 4 Al + 4 Ni + 2 B (over 0.8 Å) / 4 Al + 4 Ni + 2 B (over 0.9 Å) / 5 Al + 5 Ni / 5 Al + 5 Ni, with 2.0, 2.0, 1.9, 2.0 and 2.0 Å between their mean heights. Those foreign atoms have 2 bonds to each other. The plane there that the fewest bonds between the leads' atoms cross has 80% as many as in the lower crystal, counting a bond as fading from 2.55 to 2.85 Å. Other forms, in r²SCAN: 0.55 (0.02 J/m² higher) and 0.493 (0.02 J/m² higher).", "r²SCAN": 0.682, "PBEsol": 0.655, "LAK": 0.717}, {"member": "C", "note": "It has 6.9 per nm². From the bottom up, the repeat's layers of atoms around the C are 5 Al + 5 Ni / 5 Al + 5 Ni / 1 C / 4 Al + 4 Ni + 2 C / 1 C / 5 Al + 5 Ni / 5 Al + 5 Ni, with 2.0, 1.4, 0.7, 0.7, 1.3 and 2.0 Å between their mean heights. Those foreign atoms have 3 bonds to each other. The plane there that the fewest bonds between the leads' atoms cross has 81% as many as in the lower crystal, counting a bond as fading from 2.55 to 2.85 Å. Other forms, in r²SCAN: 0.706 (0.08 J/m² higher) and 0.731 (0.10 J/m² higher).", "r²SCAN": 0.729, "PBEsol": 0.713, "LAK": 0.743}, {"member": "Cl", "note": "It has 6.9 per nm². From the bottom up, the repeat's layers of atoms around the Cl are 5 Al + 5 Ni / 4 Cl / 5 Al + 5 Ni / 5 Al + 5 Ni, with 3.6, 2.0 and 2.0 Å between their mean heights. One plane there is crossed by no bond of under 2.85 Å between the leads' atoms. Other forms, in r²SCAN: 21.1 (0.01 J/m² higher) and 21.7 (0.01 J/m² higher).", "r²SCAN": 26.1, "PBEsol": 21.2, "LAK": 28.7}, {"member": "F", "note": "It has 6.9 per nm². From the bottom up, the repeat's layers of atoms around the F are 5 Al + 5 Ni / 5 Al + 5 Ni / 4 Al + 4 Ni + 1 F / 1 F / 1 F / 5 Al + 3 Ni + 1 F / 6 Ni + 4 Al, with 2.0, 2.0, 0.8, 0.5, 0.8 and 2.0 Å between their mean heights. The plane there that the fewest bonds between the leads' atoms cross has 62% as many as in the lower crystal, counting a bond as fading from 2.55 to 2.85 Å. Other forms, in r²SCAN: 1.36 (0.00 J/m² higher) and 1.09 (0.01 J/m² higher)."}, {"member": "H", "note": "It has 6.9 per nm². From the bottom up, the repeat's layers of atoms around the H are 5 Al + 5 Ni / 5 Al + 5 Ni / 1 H / 4 Al + 4 Ni + 2 H / 1 H / 5 Al + 5 Ni / 5 Al + 5 Ni, with 2.0, 1.2, 0.8, 0.8, 1.2 and 2.0 Å between their mean heights. The plane there that the fewest bonds between the leads' atoms cross has 86% as many as in the lower crystal, counting a bond as fading from 2.55 to 2.85 Å. Other forms, in r²SCAN: 0.433 (0.01 J/m² higher) and 0.4 (0.02 J/m² higher).", "r²SCAN": 0.404, "PBEsol": 0.38, "LAK": 0.423}, {"member": "N", "note": "It has 6.9 per nm². From the bottom up, the repeat's layers of atoms around the N are 5 Al + 5 Ni / 5 Ni + 4 Al / 2 N / 5 Al + 4 Ni + 2 N / 5 Al + 5 Ni / 5 Al + 5 Ni, with 2.0, 1.1, 1.0, 2.1 and 2.0 Å between their mean heights. The plane there that the fewest bonds between the leads' atoms cross has 75% as many as in the lower crystal, counting a bond as fading from 2.55 to 2.85 Å. Other forms, in r²SCAN: 1.51 (0.04 J/m² higher) and 1.39 (0.04 J/m² higher).", "r²SCAN": 1.23, "PBEsol": 1.2, "LAK": 1.28}, {"member": "O", "note": "It has 6.9 per nm². From the bottom up, the repeat's layers of atoms around the O are 5 Al + 5 Ni / 4 Al + 3 Ni / 4 O / 4 Al + 3 Ni / 6 Ni + 4 Al, with 2.0, 1.0, 1.0 and 2.0 Å between their mean heights. The plane there that the fewest bonds between the leads' atoms cross has 52% as many as in the lower crystal, counting a bond as fading from 2.55 to 2.85 Å. Other forms, in r²SCAN: 1.63 (0.06 J/m² higher) and 1.78 (0.07 J/m² higher).", "r²SCAN": 1.76, "PBEsol": 1.7, "LAK": 1.83}, {"member": "S", "note": "It has 6.9 per nm². From the bottom up, the repeat's layers of atoms around the S are 5 Al + 5 Ni / 5 Al + 5 Ni / 4 S + 2 Al + 2 Ni (over 0.8 Å) / 5 Al + 5 Ni / 5 Al + 5 Ni, with 2.0, 2.2, 2.1 and 2.0 Å between their mean heights. The plane there that the fewest bonds between the leads' atoms cross has 25% as many as in the lower crystal, counting a bond as fading from 2.55 to 2.85 Å. Other forms, in r²SCAN: 1.39 (0.01 J/m² higher) and 1.37 (0.02 J/m² higher).", "r²SCAN": 1.2, "PBEsol": 1.1, "LAK": 1.27}, {"member": "Si", "note": "It has 6.9 per nm². From the bottom up, the repeat's layers of atoms around the Si are 5 Al + 5 Ni / 5 Al + 3 Ni / 4 Si + 3 Ni + 1 Al / 5 Al + 5 Ni / 5 Al + 5 Ni, with 2.0, 1.9, 1.9 and 2.0 Å between their mean heights. The plane there that the fewest bonds between the leads' atoms cross has 41% as many as in the lower crystal, counting a bond as fading from 2.55 to 2.85 Å. Other forms, in r²SCAN: 0.649 (0.02 J/m² higher) and 0.593 (0.07 J/m² higher).", "r²SCAN": 0.638, "PBEsol": 0.594, "LAK": 0.677}]}, {"quantity": "the least work of separation that was found, with the foreign atoms free to take either face, in J/m²", "methods_and_checks": ["Plane-wave DFT, at 0 K, with the other methods as single points. A join with foreign atoms is in the lowest form that was found with the conductors' faces free to rearrange, and not as a process would leave it. Leads of one conductor are aligned or twinned, so their clean join has no ordinary grain boundary and little or no resistance, whereas two conductors' has its own. Its values can differ twofold between nearly tied forms, or between repeats. The work of separation is the least that was found for a cut at the join, with the foreign atoms free to take any place on either face, so a fast crack may need more. The leads' atoms only relax after each such move, though that can rebuild a face. None comes from or goes to the bulk on parting, so the faces keep any vacancies of the join. Works of adhesion missed our lab check, on 12 similar pairs, nearly all with Cu. Clean cells at 0 K differed from the measurements, most of which were made hot, by 99% of their size on average (10 too high)."], "members": [{"member": "B", "note": "It has 6.9 per nm². From the bottom up, the repeat's layers of atoms around the B are 5 Al + 5 Ni / 5 Al + 5 Ni / 4 Al + 4 Ni + 2 B (over 0.8 Å) / 4 Al + 4 Ni + 2 B (over 0.9 Å) / 5 Al + 5 Ni / 5 Al + 5 Ni, with 2.0, 2.0, 1.9, 2.0 and 2.0 Å between their mean heights. Those foreign atoms have 2 bonds to each other. The plane there that the fewest bonds between the leads' atoms cross has 80% as many as in the lower crystal, counting a bond as fading from 2.55 to 2.85 Å. On parting, 1 Ni of the leads moved by over 1 Å (up to 1.3), and the work includes whatever that rebuilding gains.", "r²SCAN": 3.31, "PBEsol": 3.45, "RPBE": 2.69}, {"member": "C", "note": "It has 6.9 per nm². From the bottom up, the repeat's layers of atoms around the C are 5 Al + 5 Ni / 5 Al + 5 Ni / 1 C / 4 Al + 4 Ni + 2 C / 1 C / 5 Al + 5 Ni / 5 Al + 5 Ni, with 2.0, 1.4, 0.7, 0.7, 1.3 and 2.0 Å between their mean heights. Those foreign atoms have 3 bonds to each other. The plane there that the fewest bonds between the leads' atoms cross has 81% as many as in the lower crystal, counting a bond as fading from 2.55 to 2.85 Å.", "r²SCAN": 2.63, "PBEsol": 2.84, "RPBE": 2.11}, {"member": "Cl", "note": "It has 6.9 per nm². From the bottom up, the repeat's layers of atoms around the Cl are 5 Al + 5 Ni / 4 Cl / 5 Al + 5 Ni / 5 Al + 5 Ni, with 3.6, 2.0 and 2.0 Å between their mean heights. One plane there is crossed by no bond of under 2.85 Å between the leads' atoms. A small or negative work, as in r²SCAN, PBEsol and RPBE, is unsure, since these methods have no long-range dispersion and only r²SCAN relaxed the gap. A negative one can mean that the rearranged halves lie lower, or that the faces repel at that gap in that method.", "r²SCAN": 0.07, "PBEsol": 0.06, "RPBE": -0.03}, {"member": "F", "note": "It has 6.9 per nm². From the bottom up, the repeat's layers of atoms around the F are 5 Al + 5 Ni / 5 Al + 5 Ni / 4 Al + 4 Ni + 1 F / 1 F / 1 F / 5 Al + 3 Ni + 1 F / 6 Ni + 4 Al, with 2.0, 2.0, 0.8, 0.5, 0.8 and 2.0 Å between their mean heights. The plane there that the fewest bonds between the leads' atoms cross has 62% as many as in the lower crystal, counting a bond as fading from 2.55 to 2.85 Å."}, {"member": "H", "note": "It has 6.9 per nm². From the bottom up, the repeat's layers of atoms around the H are 5 Al + 5 Ni / 5 Al + 5 Ni / 1 H / 4 Al + 4 Ni + 2 H / 1 H / 5 Al + 5 Ni / 5 Al + 5 Ni, with 2.0, 1.2, 0.8, 0.8, 1.2 and 2.0 Å between their mean heights. The plane there that the fewest bonds between the leads' atoms cross has 86% as many as in the lower crystal, counting a bond as fading from 2.55 to 2.85 Å.", "r²SCAN": 2.81, "PBEsol": 3.0, "RPBE": 2.23}, {"member": "N", "note": "It has 6.9 per nm². From the bottom up, the repeat's layers of atoms around the N are 5 Al + 5 Ni / 5 Ni + 4 Al / 2 N / 5 Al + 4 Ni + 2 N / 5 Al + 5 Ni / 5 Al + 5 Ni, with 2.0, 1.1, 1.0, 2.1 and 2.0 Å between their mean heights. The plane there that the fewest bonds between the leads' atoms cross has 75% as many as in the lower crystal, counting a bond as fading from 2.55 to 2.85 Å.", "r²SCAN": 2.74, "PBEsol": 2.85, "RPBE": 2.1}, {"member": "O", "note": "It has 6.9 per nm². From the bottom up, the repeat's layers of atoms around the O are 5 Al + 5 Ni / 4 Al + 3 Ni / 4 O / 4 Al + 3 Ni / 6 Ni + 4 Al, with 2.0, 1.0, 1.0 and 2.0 Å between their mean heights. The plane there that the fewest bonds between the leads' atoms cross has 52% as many as in the lower crystal, counting a bond as fading from 2.55 to 2.85 Å. On parting, 3 Al + 2 Ni of the leads moved by over 1 Å (up to 1.7), and the work includes whatever that rebuilding gains.", "r²SCAN": 2.81, "PBEsol": 2.86, "RPBE": 2.13}, {"member": "S", "note": "It has 6.9 per nm². From the bottom up, the repeat's layers of atoms around the S are 5 Al + 5 Ni / 5 Al + 5 Ni / 4 S + 2 Al + 2 Ni (over 0.8 Å) / 5 Al + 5 Ni / 5 Al + 5 Ni, with 2.0, 2.2, 2.1 and 2.0 Å between their mean heights. The plane there that the fewest bonds between the leads' atoms cross has 25% as many as in the lower crystal, counting a bond as fading from 2.55 to 2.85 Å.", "r²SCAN": 1.09, "PBEsol": 1.38, "RPBE": 0.65}, {"member": "Si", "note": "It has 6.9 per nm². From the bottom up, the repeat's layers of atoms around the Si are 5 Al + 5 Ni / 5 Al + 3 Ni / 4 Si + 3 Ni + 1 Al / 5 Al + 5 Ni / 5 Al + 5 Ni, with 2.0, 1.9, 1.9 and 2.0 Å between their mean heights. The plane there that the fewest bonds between the leads' atoms cross has 41% as many as in the lower crystal, counting a bond as fading from 2.55 to 2.85 Å. On parting, 1 Al of the leads moved by over 1 Å (up to 2.9), and the work includes whatever that rebuilding gains.", "r²SCAN": 3.3, "PBEsol": 3.41, "RPBE": 2.63}]}]}